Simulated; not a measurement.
{"what": "The passage of one Cd atom through graphene with no defect.", "series": ["Metals through graphene with no defect (the metal changes)", "Cd through openings in graphene (the opening changes)", "Cd through sheets with no defect (the sheet changes)"], "method": "Plane-wave PAW DFT in our DFT code, with a smooth cutoff about 390 eV, Gaussian smearing of 0.05 eV, a dipole correction and a search for lower electronic states at each minimum and top. Structures, and every value that names no other method, are from r²SCAN+rVV10 on a shifted 2×2 k-mesh, at its own lattice constant. The values of HSE06+rVV10, rev-vdW-DF2, RPBE are single points at those structures, and not their own minima or saddles. HSE06's rVV10 has our DFT code's own fitted damping. RPBE has no dispersion. Each value under energies includes the change that r²SCAN+rVV10 gave on a shifted 4×4 k-mesh. The periodic cell is neutral, with one guest, and the sheet free-standing, with no substrate, metal film or field. Energies are static, with no zero-point or thermal terms, and with collinear spin and no spin–orbit coupling.", "search": "The learned potential PET-MAD-S 1.6 proposed the structures: it dropped the atom on up to ten spots of each face (or of one, where they're alike) and put it at 16 random places in the sheet, all within 2.3 Å of the cell's middle, and relaxed 6 ways through, of which 1 had its minima relaxed in DFT. The minima and tops given here were then relaxed in r²SCAN+rVV10, with every atom free and the cell fixed, the tops by a climbing elastic band. The atom was also dropped on any of the usual sites that those lacked in r²SCAN+rVV10 itself. The path is the lowest over all those hops, which may be joined through copies by symmetry. Hops that looked far lower than the highest weren't climbed. No path was tried on which the atom stays behind in place of one of the sheet's, so a lower route may exist. The landings and the path were chosen on the coarser k-mesh. In choosing the deepest minimum, one more within 0.15 eV of the lowest was also compared on the finer one.", "lab_check": "The barriers are unchecked, as we found no measured one for a metal's passage through a known opening. Against related measurements, mostly on supported sheets or bulk crystals, r²SCAN+rVV10 missed two of our marks. Taking a top under the free atom's energy plus 0.3 eV as passable, it gave 4 of 5 reported outcomes (3 of them inferred with DFT's help), but not the only one that was blocked, Au at bilayer silica. For K on graphene it gave a binding 46% (0.46 eV) stronger, and a height just over 7% lower, than those on graphite, against marks of 25% and 7%. It met our marks on 6 bond lengths in graphene's holes (1.2% off on average; 4 are EXAFS fits of N-doped carbon powders) and on adatoms' sites and magnetism (5 of 6 right, but not Co's site).", "known_errors": "The search can miss a lower path or minimum. A second one, with other random starts and twice the effort, moved 5 of 58 random cases' barriers by over 0.1 eV: one down by 0.4 eV (53%), and four up by 8 to 14%. Another learned potential led DFT to a barrier over 0.1 eV lower in 2 of 27 (by 4 to 5%), and to such a deeper minimum in 1 of 28 (by 7% of its binding). Cells about twice as large moved 10 barriers by 0.05 eV on average (1.5% of their mean, but 45% of the smallest), and their binding energies by up to 7%, though the cases that depend most on the k-mesh weren't among them. In 4 cases VASP, on the same structures, differed by up to 0.02 eV in the barrier (at most 8%) and up to 0.13 eV in the binding energy (29% of that one).", "definitions": "A minimum counts if the guest has pulled none of the sheet's atoms from its place, or else only where no other was found. A landing is the lowest such one that an atom dropped from that side relaxed into, which can lie within the sheet, or at which the proposed paths stopped at over 0.5 Å from the middle on that side, if the way from there has the same top. A barrier is the path's top over that landing, so it leaves out the energy to get away again afterwards. The binding energy is the free atom's and the empty sheet's, less that of the deepest minimum that counts, which needn't lie on the path. A height is over the sheet's middle plane, as that lies about the atom. The solid metal is hcp Cd.", "empty_sheet": {"cell": "C72", "unstrained_lattice_constant_A": 2.455, "faces_are_alike": true, "widest_straight_channel_radius_to_the_nuclei_A": 1.42, "buckling_A": 0.02, "cell_moment_muB": {"r²SCAN+rVV10": 0.0, "HSE06+rVV10": 0.0, "rev-vdW-DF2": 0.0, "RPBE": 0.0}, "work_function_of_the_upper_face_eV": 4.26}, "free_atom_moment_muB": {"r²SCAN+rVV10": 0.0, "HSE06+rVV10": 0.0, "rev-vdW-DF2": 0.0, "RPBE": 0.0}, "energies": {"barrier_from_above_eV": {"r²SCAN+rVV10": 12.85, "HSE06+rVV10": 13.5, "rev-vdW-DF2": 12.65, "RPBE": 12.71}, "binding_energy_eV": {"r²SCAN+rVV10": 0.18, "HSE06+rVV10": 0.18, "rev-vdW-DF2": 0.14, "RPBE": -0.12}, "top_over_the_free_atom_eV": {"r²SCAN+rVV10": 12.68, "HSE06+rVV10": 13.32, "rev-vdW-DF2": 12.51, "RPBE": 12.83}, "deepest_minimum_over_the_solid_metal_eV": {"r²SCAN+rVV10": 1.15}, "top_over_the_solid_metal_eV": {"r²SCAN+rVV10": 14.01}}, "agreement": {"barrier_from_above": "The 4 functionals span 0.85 eV (7% of r²SCAN+rVV10's value), and agree on the sign.", "binding_energy": "The 4 functionals span 0.30 eV (167% of r²SCAN+rVV10's value), and differ in sign.", "top_over_the_free_atom": "The 4 functionals span 0.81 eV (6% of r²SCAN+rVV10's value), and agree on the sign."}, "rates": {"about": "log₁₀ of the passages a second of an atom at the upper landing, by Arrhenius's law with an assumed, and not calculated, attempt frequency of 10¹³ per second. It leaves out getting away on the far side, and the atom's leaving by easier ways.", "at_100_C": {"r²SCAN+rVV10": -160.6, "HSE06+rVV10": -169.3, "rev-vdW-DF2": -157.9, "RPBE": -158.7, "spread_in_decades": 11.5}, "at_400_C": {"r²SCAN+rVV10": -83.2, "HSE06+rVV10": -88.1, "rev-vdW-DF2": -81.7, "RPBE": -82.2, "spread_in_decades": 6.4}}, "landing_from_above": {"height_A": 3.36, "nearest_neighbours_A": {"C": [3.62, 3.62, 3.64, 3.66, 3.68, 3.69]}, "guest_hirshfeld_moment_muB": 0.0, "guest_bader_charge_e": 0.03, "largest_move_of_a_sheet_atom_A": 0.01, "cell_moment_muB": {"r²SCAN+rVV10": 0.0, "HSE06+rVV10": 0.0, "rev-vdW-DF2": 0.0, "RPBE": 0.0}, "work_function_of_the_upper_face_eV": 4.36}, "top_of_the_path": {"height_A": -0.18, "nearest_neighbours_A": {"C": [2.02, 2.02, 2.08, 2.08]}, "guest_hirshfeld_moment_muB": 0.04, "guest_bader_charge_e": 0.94, "sheet_bonds_opened": ["C–C from 1.42 to 3.46 Å", "C–C from 1.42 to 3.46 Å"], "largest_move_of_a_sheet_atom_A": 2.25, "cell_moment_muB": {"r²SCAN+rVV10": 0.0, "HSE06+rVV10": 0.0, "rev-vdW-DF2": 0.0, "RPBE": 0.0}, "work_function_of_the_upper_face_eV": 4.59, "energy_of_bending_the_sheet_alone_eV": 13.79}, "path": {"about": "From above to below, in r²SCAN+rVV10, without the finer mesh. Energies count from the landing from above, and the images' include the smearing's entropy.", "steps": [{"minimum_eV": 0.0, "height_A": 3.36, "nearest_neighbours_A": {"C": [3.62, 3.62, 3.64, 3.66, 3.68, 3.69]}}, {"hop": "climbed", "top_eV": 12.88, "images_height_A": [3.36, 3.23, 2.36, 1.82, -0.18, -1.28, -2.14, -3.22, -3.36], "images_eV": [0.0, 0.07, 2.14, 10.17, 12.89, 12.49, 10.3, 0.65, 0.0], "images_cell_moment_muB": [0, 0, 0, 0, 0, 0, 0, 0, 0]}, {"minimum_eV": 0.0, "height_A": -3.36, "nearest_neighbours_A": {"C": [3.62, 3.62, 3.64, 3.66, 3.68, 3.69]}}]}, "structures": {"about": "Cartesian positions in Å, from r²SCAN+rVV10, of the guest and of 24 of the sheet's atoms about its way.", "cell": [[14.728, 0.0, 0.0], [-7.364, 12.755, 0.0], [0.0, 0.0, 14.0]], "empty": ["C 0.00 1.42 0.00", "C 1.23 0.71 0.01", "C -1.23 3.54 0.00", "C 0.00 2.83 0.00", "C 2.45 -2.83 0.00", "C 1.23 -0.71 0.01", "C 2.45 -1.42 0.01", "C 2.45 1.42 0.01", "C 3.68 0.71 0.01", "C 1.23 3.54 0.00", "C 2.45 2.83 0.01", "C 3.68 -0.71 0.01", "C -3.68 0.71 0.00", "C -2.45 -2.83 0.00", "C -1.23 -3.54 0.00", "C -3.68 -0.71 0.00", "C -2.45 -1.42 0.00", "C -2.45 1.42 0.00", "C -1.23 0.71 0.00", "C -2.45 2.83 -0.01", "C 0.00 -2.83 0.01", "C 1.23 -3.54 0.00", "C -1.23 -0.71 0.00", "C 0.00 -1.42 0.01"], "landing_from_above": ["Cd -0.10 0.02 3.36", "C 0.00 1.42 0.00", "C 1.23 0.71 0.00", "C -1.23 3.54 0.00", "C 0.00 2.83 0.00", "C 2.45 -2.83 0.00", "C 1.23 -0.71 0.00", "C 2.45 -1.42 0.00", "C 2.46 1.42 0.00", "C 3.68 0.71 0.00", "C 1.23 3.54 0.00", "C 2.45 2.83 0.00", "C 3.68 -0.71 0.01", "C -3.68 0.71 0.00", "C -2.45 -2.83 0.00", "C -1.23 -3.54 0.00", "C -3.68 -0.71 0.00", "C -2.46 -1.42 0.00", "C -2.45 1.42 0.00", "C -1.23 0.71 0.00", "C -2.45 2.83 0.01", "C 0.00 -2.83 0.00", "C 1.23 -3.54 0.00", "C -1.23 -0.71 -0.01", "C 0.00 -1.42 0.00"], "top_of_the_path": ["Cd -0.71 0.00 -0.60", "C 0.15 1.46 0.49", "C 1.33 0.75 0.75", "C -1.20 3.46 -0.26", "C 0.07 2.80 0.15", "C 2.51 -2.86 0.48", "C 1.33 -0.75 0.75", "C 2.55 -1.45 0.70", "C 2.55 1.45 0.70", "C 3.76 0.72 0.67", "C 1.28 3.55 0.27", "C 2.51 2.86 0.48", "C 3.76 -0.72 0.67", "C -3.87 0.72 -0.83", "C -2.46 -2.81 -0.64", "C -1.20 -3.46 -0.27", "C -3.88 -0.72 -0.83", "C -2.72 -1.48 -1.24", "C -2.72 1.48 -1.23", "C -1.99 0.66 -2.11", "C -2.46 2.81 -0.64", "C 0.07 -2.80 0.15", "C 1.28 -3.55 0.27", "C -1.99 -0.66 -2.11", "C 0.15 -1.46 0.49"]}, "run_times": ["relaxation with r²SCAN+rVV10 in our DFT code (2 atoms): 4 s on 8 vCPUs (AMD EPYC).", "starting structures, relaxed by the learned potential PET-MAD-S 1.6 (72 atoms): 62 s on 4 vCPUs (AMD EPYC).", "r²SCAN+rVV10 relaxations in our DFT code, with searches for lower electronic states, 8 runs (72 to 73 atoms): 69 to 367 s each on 16 vCPUs (AMD EPYC).", "a search for resting places and paths, by the learned potential PET-MAD-S 1.6 (73 atoms): 1,089 s on 8 vCPUs (AMD EPYC).", "r²SCAN+rVV10 climbing elastic band in our DFT code, with a search for lower electronic states at its top (73 atoms): 630 s on 16 vCPUs (AMD EPYC).", "single points in our DFT code, with searches for lower electronic states, by r²SCAN+rVV10, rev-vdW-DF2, RPBE, 5 runs (1 to 73 atoms): 16 to 474 s each on 16 vCPUs (AMD EPYC, Intel Xeon 6975P-C).", "HSE06+rVV10 single point in our DFT code, started from r²SCAN+rVV10's, with searches for lower electronic states, 2 runs (73 atoms): 32 to 33 s each on one H200.", "single points in our DFT code, with searches for lower electronic states, by r²SCAN+rVV10 (72 atoms): 162 s on 16 vCPUs (AMD EPYC).", "HSE06+rVV10 single point in our DFT code, started from r²SCAN+rVV10's, with searches for lower electronic states, 2 runs (1 to 72 atoms): 13 to 30 s each on one H100.", "r²SCAN+rVV10 relaxation of the solid metal in our DFT code (2 atoms): 7 s on 8 vCPUs (AMD EPYC)."]}